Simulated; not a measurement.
{"formula": "La4RuAg3", "space_group": "P4/mmm", "property": "plasma frequency and Fermi velocity", "method": {"name": "r²SCAN", "program": "The DFT code and BoltzTraP2 26.3.1", "known_error": "In our tests on 28 metals, its plasma frequencies missed the measured ones by 13% in the median and were mostly too high, most of all in the magnets Fe and FeSn, at 1.7 and 2.6 times the measured."}, "notes": ["BoltzTraP2 interpolated the bands from 884 irreducible k-points. The sums over the Fermi surface are at 300 K, without spin–orbit coupling. The plasma frequency is Drude's, unscreened. All electrons are taken to have one mean free path λ, which isn't calculated. Correlations that make electrons heavier are left out.", "These are the figures of the magnetic order that is given, and can change much with that order."], "caution": "The crystal's structure or ground state is in some doubt; see the notes after the results.", "values": {"plasma_frequency_eV": 3.55, "rms_fermi_velocity_1e5_m_per_s": 3.96, "resistivity_times_mean_free_path_1e-16_ohm_m2": 16.6, "lowest_plasma_frequency_eV": 2.78, "highest_plasma_frequency_eV": 3.88, "resistivity_times_mean_free_path_along_best_axis_1e-16_ohm_m2": 13.9, "resistivity_times_mean_free_path_along_worst_axis_1e-16_ohm_m2": 27.2}, "structure": {"cell": {"a": 3.653, "c": 15.759}, "sites": [["La", "2g", 0, 0, 0.1077], ["La", "2g", 0, 0, 0.3703], ["Ru", "1c", 0.5, 0.5, 0], ["Ag", "1d", 0.5, 0.5, 0.5], ["Ag", "2h", 0.5, 0.5, 0.2437]], "relaxed_in": "r²SCAN", "starting_structure": "a calculated one from the Alexandria database"}, "ground_state": {"method": "r²SCAN", "program": "dft", "energy_above_hull_meV_per_atom": 68, "magnetic_order": "antiferromagnetic", "kind_of_order_is_decided_in_this_method": false}, "notes_on_the_results": {"notes": ["The plasma frequency is 3.88 eV in the ab plane and 2.78 along c, with a root mean square of 3.55. On their own k-mesh, these sums have 0.81 states per eV and atom at the Fermi level.", "The resistivity times λ is 13.9 × 10⁻¹⁶ Ω m² in the ab plane and 27.2 along c, with a harmonic mean of 16.6.", "The remaining notes are on the crystal's structure and ground state.", "The magnetic order is undecided, since the lowest states are too close to rank with confidence. DFT often gives a metal weak moments that the real one lacks, so this one's may not be real.", "The ground state leaves out spin–orbit coupling, which is strong on Ru, and can change or remove the moments, and with them the order and any gap."]}, "run_times": {"this_property": ["r²SCAN single point with band energies, 8 runs (16 atoms, 200 k-points, spin-polarised): from 59 s (bands at 30 k-points) to 3.5 min (bands at 320 k-points) on 16 vCPUs (AMD EPYC), summing to 19 min.", "BoltzTraP2, band interpolation and Boltzmann transport, 4 runs (16 atoms, 24 bands): from 4 s (30 irreducible k-points) to 14 s (884 irreducible k-points) on 4 vCPUs (Intel Xeon), summing to 30 s.", "Together these used 5.1 vCPU-hours."]}}